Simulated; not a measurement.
{"formula": "YFe6Al6", "space_group": "Immm", "property": "relaxed structure and formation energy", "method": {"name": "r²SCAN", "program": "dft", "known_error": "On magnetic metals in our tests, it missed measured formation enthalpies by 0.08 eV per atom and volumes by 2% on average. Its competing phases and elements may have used any of our builds. Put on one zero, their energies agreed within 0.13 meV per atom in nine of ten, but about one magnetic run in fifty ended in another state."}, "notes": ["A learned potential took the relaxation's first steps, and DFT finished it. No distortion of lower symmetry was looked for, except any that an order of spins or orbitals brings, so the crystal may be unstable against one.", "The hull is built from a list of measured and predicted phases of these elements, in the same method. Most of those were relaxed by a learned potential and then loosely by DFT, which in a few left the potential's cell as it was.", "In our tests the cohesive energies of 22 transition metals missed by 0.4 eV per atom on average, and a compound carries its elements' errors in proportion.", "The states at the Fermi level are averaged over about 0.1 eV.", "A label such as Fe1 counts that element's sites, in the structure's order.", "The formation energy is relative to hcp Y (ferromagnetic in r²SCAN, unlike the real metal; the moments lower that metal by about 40 meV per Y atom), ferromagnetic bcc Fe and fcc Al.", "Our list of phases has no other structure of this formula, so none was compared.", "The relaxed crystal is itself among the listed phases, one from the Materials Project.", "r²SCAN puts the magnetic metals Cr, Fe and Co too low in energy beside many of their compounds, so one that has been made can seem unstable, most of all where that element is among its competing phases. In our tests, the formation energies of CoSb, Co₂P, Zr₂Co, HfCo₂, FeGe, FeSi and Cr₃Si lay about 0.1 to 0.2 eV per atom above measured ones, but those of Pt's alloys with Cr or Fe (CrPt₃, FePt, FePt₃ and Fe₃Pt) lay about as far below.", "r²SCAN can give a metal moments that are too large, or that the real one lacks, and can choose the wrong order."], "caution": "Some of these results are doubtful; see the notes after them.", "values": {"formation_energy_eV_per_atom": -0.329, "energy_above_hull_meV_per_atom": 0, "cohesive_energy_eV_per_atom": 4.46, "band_gap_eV": 0.0, "states_at_fermi_level_per_eV_per_atom": 0.45, "unenhanced_sommerfeld_coefficient_mJ_per_K2_per_mol_of_atoms": 1.06, "density_g_per_cm3": 5.27, "volume_Å3_per_atom": 14.19, "magnetic_order": "ferromagnetic", "kind_of_order_is_decided_in_this_method": false, "net_moment_μB_per_formula_unit": 12.28, "dimensions_of_bonding": 3, "is_polar": false, "nearest_neighbours_Å": {"Fe–Fe": 2.48, "Fe–Al": 2.53, "Y–Al": 2.91}, "neighbours": {"Y": "8 Al (2 at 2.91, 2 at 3.00 and 4 at 3.01 Å) and 12 Fe (4 at 3.23 and 8 at 3.29 Å)", "Fe1": "4 Fe at 2.49 Å, 6 Al (2 at 2.60, 2 at 2.62 and 2 at 2.67 Å) and 2 Y at 3.23 Å [distorted icosahedron]", "Fe2": "4 Fe (2 at 2.48 and 2 at 2.49 Å), 6 Al (2 at 2.53, 2 at 2.60 and 2 at 2.62 Å) and 2 Y at 3.29 Å [icosahedron]", "Al1": "6 Fe (4 at 2.60 and 2 at 2.62 Å), 7 Al (1 at 2.79, 2 at 2.97 and 4 at 3.14 Å) and 1 Y at 2.91 Å", "Al2": "6 Fe (2 at 2.60 and 4 at 2.62 Å), 7 Al (1 at 2.64, 2 at 2.80 and 4 at 3.14 Å) and 1 Y at 3.00 Å", "Al3": "6 Fe (4 at 2.53 and 2 at 2.67 Å), 4 Al (2 at 2.80 and 2 at 2.97 Å) and 2 Y at 3.01 Å"}, "lowest_mixture_of_other_formulas": [{"formula": "Fe2Al", "space_group": "P-3m1", "share_of_atoms": 0.462, "formation_energy_eV_per_atom": -0.227, "structure_is_from": "Alexandria"}, {"formula": "YFe5Al7", "space_group": "Imm2", "share_of_atoms": 0.4, "formation_energy_eV_per_atom": -0.358, "structure_is_from": "the Materials Project"}, {"formula": "YAl2", "space_group": "Fd-3m", "share_of_atoms": 0.139, "formation_energy_eV_per_atom": -0.581, "structure_is_from": "the Materials Project"}], "energy_above_that_mixture_meV_per_atom": -1}, "structure": {"cell": {"a": 4.968, "b": 8.604, "c": 8.631}, "sites": [["Y", "2a", 0, 0, 0], ["Fe", "4h", 0, 0.2606, 0.5], ["Fe", "8k", 0.25, 0.25, 0.25], ["Al", "4g", 0, 0.338, 0], ["Al", "4i", 0, 0, 0.3472], ["Al", "4j", 0.5, 0, 0.1964]], "relaxed_in": "r²SCAN", "before_relaxation": {"source": "a calculated one from the Materials Project", "space_group": "Immm", "cell": {"a": 4.967, "b": 8.59, "c": 8.615}, "sites": [["Y", "2a", 0, 0, 0], ["Fe", "4h", 0, 0.2607, 0.5], ["Fe", "8k", 0.25, 0.25, 0.25], ["Al", "4g", 0, 0.3382, 0], ["Al", "4i", 0, 0, 0.3473], ["Al", "4j", 0.5, 0, 0.196]]}}, "notes_on_the_results": {"notes": ["The magnetic order is undecided, since the lowest states are too close to rank with confidence."]}, "run_times": {"relaxation_and_ground_state": ["r²SCAN single point, 2 runs (13 atoms): 9 s (256 k-points, light settings) and 16 s (48 k-points, spin-polarised) on 4 vCPUs (AMD EPYC).", "r²SCAN single point, 21 runs (spin-polarised): from 8 s (13 atoms, 256 k-points, light settings) to 1.7 min (52 atoms, 144 k-points) on 16 vCPUs (AMD EPYC), summing to 8.2 min.", "r²SCAN relaxation, 5 runs (spin-polarised): from 19 s (13 atoms, 256 k-points, 6 steps) to 99 s (52 atoms, 64 k-points, 4 steps) on 16 vCPUs (AMD EPYC), summing to 3.7 min.", "r²SCAN single point with band energies (13 atoms, 576 k-points, bands at 228 k-points, spin-polarised): 42 s on 16 vCPUs (AMD EPYC).", "Together these used 3.4 vCPU-hours."]}}